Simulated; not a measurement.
{"formula": "BaSb2B2O7", "space_group": "R32", "property": "band gap under pressure", "method": {"name": "r²SCAN, from cells of slightly less and more volume with the shape and atoms relaxed, at 0 K", "program": "dft", "known_error": "In our tests of r²SCAN on nine mostly stiff crystals without moments, the gap's dE/d ln V was on average 1.0 eV from the measured one and its dE/dP 7 meV per GPa, though a soft crystal's error per GPa can be many times that."}, "notes": ["The slopes leave out spin–orbit coupling, which can change them.", "The remaining notes are on the crystal's structure and ground state.", "The gap in r²SCAN is typically 20 to 30% too narrow, by our tests."], "values": {"gap_slope_with_pressure_meV_per_GPa": -36.7, "gap_slope_with_log_volume_eV": 2.83, "least_direct_gap_slope_with_log_volume_eV": 3.37, "hydrostatic_bulk_modulus_GPa": 77.2}, "structure": {"cell": {"a": 5.102, "c": 22.035}, "sites": [["Ba", "3a", 0, 0, 0], ["Sb", "6c", 0, 0, 0.209], ["B", "6c", 0, 0, 0.4337], ["O", "3b", 0, 0, 0.5], ["O", "18f", 0.0282, 0.5672, 0.0749]], "relaxed_in": "r²SCAN", "starting_structure": "a calculated one, made by putting other elements into a structure from the Materials Project or the Crystallography Open Database and relaxing it with the learned potential PET-OMat"}, "ground_state": {"method": "r²SCAN", "program": "dft", "energy_above_hull_meV_per_atom": 8, "band_gap_eV": 2.96, "band_gap_with_spin_orbit_eV": 2.95, "magnetic_order": "none"}, "notes_on_the_results": {"notes": ["With 2% less and more volume (steps of 0.02 in ln V), and the shape and atoms relaxed, the pressure changes by +1.60 and −1.49 GPa, which is a bulk modulus of 77.2 GPa. Each 1% of volume changes a by 0.19% and c by 0.63%.", "The r²SCAN gap changes by −56 meV when squeezed and by +57 meV when stretched, so dE/d ln V is 2.83 eV and dE/dP is −36.7 meV per GPa.", "The least direct gap changes by −68 meV when squeezed and by +67 meV when stretched, so its dE/d ln V is 3.37 eV and its dE/dP is −43.7 meV per GPa."]}, "run_times": {"this_property": ["r²SCAN relaxation in a fixed cell, 5 runs (12 atoms, 256 k-points): from 8 s to 14 s (both of those: 6 steps) on 16 vCPUs (AMD EPYC), summing to 57 s.", "r²SCAN single point with band energies, 3 runs (12 atoms): from 10 s (64 k-points, bands at 29 k-points) to 16 s (108 k-points, bands at 42 k-points) on 4 vCPUs (AMD EPYC), summing to 38 s.", "Together these used 18 vCPU-minutes."]}}